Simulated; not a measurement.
{"formula": "ScSi3", "space_group": "Cmcm", "property": "relaxed structure and formation energy", "method": {"name": "r²SCAN", "program": "dft", "known_error": "On alloys and other crystals with few anions or none in our tests, it missed measured formation enthalpies by 0.05 eV per atom and volumes by 1.5% on average. Its competing phases and elements may have used one too. Put on one zero, their energies agreed within 0.13 meV per atom in nine of ten, but about one magnetic run in fifty ended in another state."}, "notes": ["A learned potential took the relaxation's first steps, and DFT finished it. No distortion of lower symmetry was looked for, except any that an order of spins or orbitals brings, so the crystal may be unstable against one.", "The hull is built from a list of measured and predicted phases of these elements, in the same method. Most of those were relaxed by a learned potential and then loosely by DFT, which in a few left the potential's cell as it was.", "In our tests the cohesive energies of 22 transition metals missed by 0.4 eV per atom on average, and a compound carries its elements' errors in proportion.", "The states at the Fermi level are averaged over about 0.1 eV.", "A label such as Si1 counts that element's sites, in the structure's order.", "The formation energy is relative to hcp Sc (ferromagnetic in r²SCAN, unlike the real metal; the moments lower it by about 40 meV per atom) and diamond Si.", "Our list of phases has no other structure of this formula, so none was compared."], "values": {"formation_energy_eV_per_atom": -0.322, "energy_above_hull_meV_per_atom": 113, "cohesive_energy_eV_per_atom": 4.83, "band_gap_eV": 0.0, "states_at_fermi_level_per_eV_per_atom": 0.3, "unenhanced_sommerfeld_coefficient_mJ_per_K2_per_mol_of_atoms": 0.7, "density_g_per_cm3": 3.22, "volume_Å3_per_atom": 16.68, "magnetic_order": "none", "dimensions_of_bonding": 3, "is_polar": false, "nearest_neighbours_Å": {"Si–Si": 2.35, "Sc–Si": 2.76}, "neighbours": {"Sc": "10 Si (4 at 2.76, 4 at 2.79 and 2 at 2.97 Å)", "Si1": "2 Si at 2.35 Å (103° apart) and 6 Sc (4 at 2.76 and 2 at 2.97 Å)", "Si2": "5 Si (1 at 2.37 and 4 at 2.62 Å) and 2 Sc at 2.79 Å", "Si3": "5 Si (1 at 2.37 and 4 at 2.62 Å) and 2 Sc at 2.79 Å"}, "shortest_distances_of_other_pairs_Å": {"Sc–Sc": 3.67}, "lowest_mixture_of_other_formulas": [{"formula": "ScSi", "space_group": "Cmcm", "share_of_atoms": 0.5, "formation_energy_eV_per_atom": -0.87, "structure_is_from": "the Materials Project"}, {"formula": "Si", "share_of_atoms": 0.5}], "energy_above_that_mixture_meV_per_atom": 113}, "structure": {"cell": {"a": 3.724, "b": 19.437, "c": 3.686}, "sites": [["Sc", "4c", 0, 0.0816, 0.25], ["Si", "4c", 0, 0.4623, 0.25], ["Si", "4c", 0, 0.6886, 0.25], ["Si", "4c", 0, 0.8107, 0.25]], "relaxed_in": "r²SCAN", "before_relaxation": {"source": "a calculated one from the Alexandria database", "space_group": "Cmcm", "cell": {"a": 3.736, "b": 19.281, "c": 3.696}, "sites": [["Sc", "4c", 0, 0.0806, 0.25], ["Si", "4c", 0, 0.4609, 0.25], ["Si", "4c", 0, 0.6879, 0.25], ["Si", "4c", 0, 0.8117, 0.25]]}}, "notes_on_the_results": {"notes": ["No moments survive from a start with parallel spins."]}, "run_times": {"relaxation_and_ground_state": ["The learned potential PET-MAD, first guess at the structure, which DFT may not use (8 atoms): 10 s on 4 vCPUs (Intel Xeon).", "r²SCAN single point, 4 runs (8 atoms): from 5 s (240 k-points, light settings) to 10 s (720 k-points) on 4 vCPUs, summing to 27 s.", "r²SCAN relaxation (8 atoms, 280 k-points, 5 steps): 10 s on 4 vCPUs (Intel Xeon 6975P-C).", "r²SCAN relaxation (8 atoms, 720 k-points, 5 steps): 11 s on 16 vCPUs (Intel Xeon).", "r²SCAN single point with band energies (8 atoms, 324 k-points, bands at 288 k-points): 18 s on 4 vCPUs (Intel Xeon 6975P-C).", "Together these used 7.3 vCPU-minutes."]}}